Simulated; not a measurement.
{"formula": "CoPdCu", "space_group": "P4/nmm", "property": "electric field gradients and quadrupole couplings", "method": {"name": "r²SCAN", "program": "our DFT code", "known_error": "In our tests on 74 crystals, none a known magnet or with a U, 83 quadrupole couplings lay typically 10% from the measured ones, but small ones can be far off, and in four salts with nearly degenerate d orbitals Fe's Mössbauer splittings were mostly 1.6 to 3 times too large."}, "notes": ["The gradients are for atoms at rest. Vzz is the tensor's principal value of largest size. A coupling is the size of eQVzz/h, for the isotope's tabulated quadrupole moment Q (Stone, IAEA, INDC(NDS)-0833, 2021).", "The gradient at Pd is what is left of large parts that cancel. In our repeats of gradients over 0.3 × 10²¹ V/m² that passed our other checks, our DFT code's and VASP's sizes differed by over a quarter at 3 of 36 sites of Pd and 12 of 55 of Pt.", "The gradients are those of the magnetic state, whose order, uneven filling of the orbitals or slight distortion can give a site a gradient or an asymmetry that the structure's symmetry forbids. Where it makes a site's atoms differ, the largest is given. An NQR line leaves out the hyperfine field of that order, which would split it.", "The remaining notes are on the crystal's structure and ground state.", "r²SCAN puts the magnetic metals Cr, Fe and Co too low in energy beside many of their compounds, so one that has been made can seem unstable, most of all where that element is among its competing phases.", "r²SCAN can give a metal moments that are too large, or that the real one lacks, and can choose the wrong order."], "caution": "Some of these results are doubtful; see the notes after them.", "values": {"sites": {"Co": {"Vzz_1e21_V_per_m2": 0.48, "asymmetry": 0.0, "isotope": "59Co", "quadrupole_coupling_size_MHz": 4.83, "highest_NQR_line_MHz": 1.03}, "Pd": {"Vzz_1e21_V_per_m2": -0.01}, "Cu": {"Vzz_1e21_V_per_m2": -0.49, "asymmetry": 0.0, "Vzz_axis": "along c", "isotope": "63Cu", "quadrupole_coupling_size_MHz": 2.58, "highest_NQR_line_MHz": 1.29}}}, "structure": {"origin_choice": 2, "cell": {"a": 2.899, "c": 9.005}, "sites": [["Co", "2c", 0.25, 0.25, 0.0661], ["Pd", "2c", 0.25, 0.25, 0.7521], ["Cu", "2c", 0.25, 0.25, 0.4264]], "relaxed_in": "r²SCAN", "starting_structure": "a calculated one from the Alexandria database"}, "ground_state": {"method": "r²SCAN", "program": "our DFT code", "energy_above_hull_meV_per_atom": 65, "magnetic_order": "ferromagnetic"}, "notes_on_the_results": {"notes": ["By Löwdin's projections, Cu's d orbitals hold 9.79 electrons, and dxy + dx²−y² − (dxz + dyz)/2 − dz² is 0.00, with z along the axis of Vzz. These counts move charge from anions to cations, so they compare only between sites with like neighbours, and to about 0.03 electron. A positive imbalance makes Vzz more positive, but uneven p orbitals, which aren't counted, often outweigh it.", "At Co and Pd, a coarser mesh of k-points may change the gradient by up to a quarter, or by 0.04 × 10²¹ V/m² where it is small.", "At Pd the asymmetry comes out as 0.00, and 105Pd's coupling and highest NQR line as 0.165 and 0.05 MHz. Only Vzz is given as a value, and it shows only that the gradient is near zero, since in a metal so small a one may be mostly the k-mesh's noise.", "The remaining notes are on the crystal's structure and ground state.", "The crystal's relaxation moved far from the starting structure.", "The crystal's relaxation began in space group P2_1/m with 6 atoms in the primitive cell, and ended within 0.03 Å of the higher symmetry of space group P4/nmm."]}, "run_times": {"this_property": ["Our DFT code, r²SCAN single point with electric field gradients, 2 runs (6 atoms, spin-polarised): 65 s (2,420 k-points) and 87 s (5,292 k-points) on 16 vCPUs (Intel Xeon).", "Our DFT code, r²SCAN single point (6 atoms, 1,152 k-points, spin-polarised): 2.2 min on 4 vCPUs (Intel Xeon).", "Together these used 49 vCPU-minutes."]}}